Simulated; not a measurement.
{"formula": "NiAl", "space_group": "Pm-3m", "property": "the elastic constants, and the bulk, shear and Young's moduli", "method": {"name": "small strains, starting from the crystal as relaxed in LAK", "program": "VASP 6.6.1", "run_in": "LAK", "as_run": ["VASP strained the relaxed crystal, in LAK."], "in_general": "The cell is strained slightly along each independent direction, its atoms are relaxed, and the elastic constants are read from the stresses, in the ground state's own method and magnetic order. The moduli are Hill's means for a dense polycrystal at 0 K. They say how a perfect crystal gives at first, and nothing of when it yields or breaks. Our DFT code, VASP or ABINIT gives the forces and stresses, and our own scripts fit the constants to them. Outside our DFT code they also relax the atoms, and they correct VASP's stress for its cutoff."}, "notes": ["VASP strained the relaxed crystal, in LAK."], "caution": "Some of these results are doubtful; see the notes after them.", "structure": {"cell": {"a": 2.892}, "sites": [["Ni", "1a", 0, 0, 0], ["Al", "1b", 0.5, 0.5, 0.5]], "relaxed_in": "LAK", "starting_structure": "a measured one from the Crystallography Open Database"}, "values": {"bulk_modulus_in_GPa": 168, "shear_modulus_in_GPa": 78, "Young's_modulus_in_GPa": 203}, "notes_on_the_results": {"notes": ["Elastic constants in GPa (atoms relaxed under strains of about 2%): C₁₁ = 215, C₁₂ = 144, C₄₄ = 131.", "A polycrystal, by Hill's mean: bulk modulus 168 GPa, shear modulus 78.3 GPa, Young's modulus 203 GPa, Poisson's ratio 0.30. The crystal is so anisotropic that the mean is only a rough guide, since Reuss's and Voigt's bounds put the shear modulus between 63.5 and 93.0 GPa."]}, "run_times": {"this_calculation": ["The learned potential PET-OMat, finite-difference Hessian to precondition DFT's relaxation, 2 runs (2 atoms): 1 s each on 4 vCPUs (Intel Xeon).", "VASP, LAK relaxation in a fixed cell for the elastic constants, 2 runs (2 atoms, 28×28×28 k-mesh, 1 step): 5.1 min each on 16 vCPUs (Intel Xeon).", "Together these used 2.7 vCPU-hours."]}}